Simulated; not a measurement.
{"formula": "C6H16Ag2Br4N2", "space_group": "P2_1/c", "property": "refractive index and optical absorption", "method": {"name": "r²SCAN+rVV10 by independent particles, moved to HSE06's gap, without excitons, local fields, phonons or spin–orbit coupling", "program": "dft", "known_error": "In our tests on 54 crystals with direct gaps over 1.2 eV, it missed the refractive index measured below the gap by 3% on average, while Abbe numbers were about a quarter too high, and absorption near the edge was often only half the measured."}, "notes": ["Local fields would lower the index and the absorption most for light polarised perpendicular to its layers. In our tests on four layered semiconductors, that index less the one within the layers was 0.2 to 0.6 too high, so a large birefringence may be half the real one, and a small one many times too small or of the wrong sign.", "The onsets rest on HSE06's gap, which is too narrow in such halides, and leave out excitons, which lower a real edge and so take back part of that error. In our tests on five, that gap lay from 1.5 eV under the measured edge of absorption to 0.3 above it.", "The remaining notes are on the crystal's structure and ground state.", "r²SCAN+rVV10 puts Cu's and Ag's filled d levels too high, so such a compound's gap is typically 0.6 to 1.1 eV too narrow, and can close."], "structure": {"cell": {"a": 7.755, "b": 7.99, "c": 12.846, "beta": 118.58}, "sites": [["Ag", "4e", 0.0133, 0.0318, 0.3928], ["C", "4e", 0.2554, 0.063, 0.108], ["C", "4e", 0.4145, 0.0044, 0.0804], ["C", "4e", 0.4692, 0.6498, 0.4297], ["N", "4e", 0.3227, 0.5912, 0.4656], ["H", "4e", 0.1511, 0.1445, 0.0377], ["H", "4e", 0.1779, 0.5435, 0.6196], ["H", "4e", 0.2166, 0.5174, 0.3993], ["H", "4e", 0.2559, 0.6962, 0.4773], ["H", "4e", 0.3203, 0.1337, 0.1905], ["H", "4e", 0.3894, 0.7124, 0.3442], ["H", "4e", 0.4362, 0.2409, 0.0042], ["H", "4e", 0.487, 0.0843, 0.8525], ["Br", "4e", 0.0531, 0.2067, 0.7747], ["Br", "4e", 0.3266, 0.5574, 0.0964]], "relaxed_in": "r²SCAN+rVV10", "starting_structure": "a measured one from the Crystallography Open Database"}, "values": {"refractive_index_at_long_wavelengths": 1.79, "electronic_permittivity": 3.21, "refractive_index_at_589_nm": 1.83, "refractive_index_at_589_nm_by_polarisation": {"at 6° from a": 1.81, "along b": 1.84, "nearly perpendicular to the ab plane": 1.84}, "birefringence_at_long_wavelengths": 0.035, "birefringence_at_589_nm": 0.037, "abbe_number": 29, "onset_of_direct_absorption_at_1_per_μm_eV": 4.16, "onset_above_band_gap_eV": 0.1, "onset_of_direct_absorption_at_10_per_μm_eV": 4.53, "direct_absorption_at_589_nm_per_μm": 0, "efficiency_of_an_ideal_solar_cell_0.5_μm_thick_by_direct_absorption_percent": 0.0}, "ground_state": {"method": "r²SCAN+rVV10", "program": "dft", "energy_above_hull_meV_per_atom": 76, "magnetic_order": "none"}, "notes_on_the_results": {"notes": ["Every transition is moved up by 0.91 eV, which makes the least direct gap 4.07 eV, as in HSE06. That is also its band gap, to within 0.02 eV.", "The transition across r²SCAN+rVV10's least direct gap, at Γ, is forbidden or nearly so: its Kane energy 2|p|²/m is under 0.01 eV. The first transition at that point whose mean Kane energy is 1 eV or more lies 0.13 eV higher.", "Some polarisation reaches 1 per μm at 4.13 eV, and at 4.22 eV all of them do, a spread of 0.10 eV. The first polarisation lies at 21° from c and the last at 53° from a, 87° apart.", "Up to 11 eV, the mean ε₂, smoothed, has peaks of 1.5 at 5.0 eV, 3.6 at 8.4 eV and 3.7 at 9.2 eV."]}, "run_times": {"this_property": ["HSE06 single point with band energies (60 atoms, 12 k-points, bands at 7 k-points): 45 s on 32 vCPUs (AMD EPYC).", "r²SCAN+rVV10 single point with independent-particle optics, 2 runs (60 atoms, 24 k-points): 31 s (1 k-point for the optics, 88 empty bands) and 11 min (159 empty bands) on 16 vCPUs (AMD EPYC).", "Together these used 3.4 vCPU-hours."]}}